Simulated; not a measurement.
{"material": "A free film of β (C2/m) Ga2O3 with (-201) faces, 6 layers of cations thick, in a 2×1 cell, at its crystal's own lattice, with 4 × (HF taken up) on each face of the cell", "series": ["A free film of β (C2/m) Ga2O3 with (-201) faces, 6 layers of cations thick, in a 2×1 cell, at its crystal's own lattice, with both faces ended alike. What changes is the ending.", "A free film of β (C2/m) Ga2O3 with (-201) faces, 6 layers of cations thick, in a 2×1 cell, at its crystal's own lattice, with n × (HF taken up) on each face of the cell. What changes is the number n."], "method": "Plane-wave PAW DFT in VASP 6.6.1, with static nuclei and a 600 eV cutoff, on a neutral periodic film of Ga24O36F8H8 with 14 Å of vacuum and a dipole correction. It was cut from the crystal's r²SCAN+rVV10 structure (indexed on a cell of 12.246, 3.042 and 5.813 Å at 90.0°, 103.8° and 90.0°), with a face of 6.084 × 7.527 Å at 78.3°. Energies are on a 2×2 k-mesh that is shifted off Γ. Levels are on a 3×2 one with Γ, which can miss a band's edge, and so are HSE06's energies, as differences from r²SCAN+rVV10's. One-shot HSE06 is HSE06's energy and levels on r²SCAN+rVV10's orbitals, without self-consistency. There is no vibrational energy, substrate or electrode. The learned potential PET-MAD, with an electrostatic term of ours, relaxed 709 arrangements of a face on 1 cut of the crystal, with the inside held, and then 48 whole films. With its steps, r²SCAN+rVV10 relaxed 5 structures, and this is the lowest that keeps the phase. The others ended +0.10, +0.11, +0.16 and +0.20 eV from it. No larger cell was searched, and no other phase unless the film fell into it. Its cations were cut only as they can be in the face's smallest cell. Every atom was free, with no symmetry. The other functionals' values are single points on that structure and on its crystal's. By our own marks, a film keeps its phase if at most a twentieth of its middle layers' bonds break, as few are new, and as vectors they lie within 0.35 Å of the crystal's on average. A bond that moves by over 1.2 Å counts as broken.", "known_errors": ["We have no measured energy for this sort of ending.", "The crystals' ionisation energies in HSE06, one-shot or self-consistent, against 9 from photoemission on oxides and GaN: 7% off on average (our mark is 10%), and 3 are too large in size; the changes between them are 71% off (mark 50%), and 24 of 27 go the right way. This missed our marks.", "A search with twice the effort, from another seed, found a lower form, by over 0.02 J/m², in 3 of 34 films with an ending or moved ions that keep their phase. The largest gain was 0.09 J/m², or 8% of their mean surface energy.", "The records give the forms so found, but a film with no such start may have missed as much.", "With hydrogen on the faces, the levels depend on which of several nearly tied arrangements is lowest. In 33 of our first 94 watered films with several forms, those within 0.1 eV of each other differed by over 0.5 eV in the vacuum's step, and by up to 1.9 eV, or 30% of an ionisation energy.", "In PBEsol, Quantum ESPRESSO's energies for each area differ from VASP's by 1.1% on average, in 82 of our bare films.", "On average over the 11 of our bare Ga2O3 films that had both, one-shot HSE06 differs from self-consistent HSE06 by 0.3% in the energy for each area, +0.09 eV (+1.2%) in the ionisation energy and +0.02 eV (+0.5%) in the gap."], "thickness_at_the_crystal's_density_nm": 1.41, "r²SCAN+rVV10_phase": "Of the 56 bonds that its middle has as cut, it has broken 0, and it has made 0 new. As vectors they lie 0.04 Å from the crystal's. The coordination there is 4.9. So it keeps its phase.", "energies": {"about": "The film's energy over that of its crystal and the gases, for the area of its two faces, so it's their mean. The cell takes up 8 HF, as free molecules at 0 K.", "surface_energy_J_per_m2": {"r²SCAN+rVV10": -0.913, "r²SCAN": -0.983, "PBEsol": -0.856, "LDA": -1.131, "one-shot HSE06": -0.808}, "the_compound's_usual_phase": "β (C2/m)", "the_film's_energy_over_that_phase's_crystal_and_the_gases_meV_per_cation": {"r²SCAN+rVV10": -213.0, "r²SCAN": -229.4, "PBEsol": -199.7, "LDA": -263.9, "one-shot HSE06": -188.4}, "coverage": "8.92 × (HF taken up) per nm²", "energy_of_the_change_from_the_bare_film_eV": {"for": "each (HF taken up)", "r²SCAN+rVV10": -1.543, "r²SCAN": -1.444, "PBEsol": -1.239, "LDA": -1.544, "one-shot HSE06": -1.227, "methods_agree_on_the_sign": "yes"}}, "r²SCAN+rVV10_stress": {"about": "The film's stress beyond its crystal's, as the mean of its two faces. It's positive where a face would shrink, and x is along the cell's first axis.", "surface_stress_N_per_m": {"xx": 1.7, "yy": 0.93, "xy": 0.03}}, "levels_eV": {"the_top's_vacuum_over_the_bottom's": {"r²SCAN+rVV10": 0.0, "r²SCAN": 0.0, "PBEsol": 0.0, "LDA": 0.0}, "about_the_edges": "Against the vacuum beside each face. The film's own edges are its last filled and first empty levels, wherever in the film they lie. The crystal's edges are those of the bulk, placed by the mean potential at the middle layers' cations, so they leave out surface states and confinement.", "the_film's_own_edges": {"r²SCAN+rVV10": {"top": {"ionisation_energy": 6.86, "electron_affinity": 3.58}, "bottom": {"ionisation_energy": 6.85, "electron_affinity": 3.58}, "gap": 3.27}, "one-shot HSE06": {"top": {"ionisation_energy": 7.71, "electron_affinity": 3.26}, "bottom": {"ionisation_energy": 7.7, "electron_affinity": 3.25}, "gap": 4.45}}, "the_crystal's_edges": {"r²SCAN+rVV10": {"top": {"ionisation_energy": 6.83, "electron_affinity": 3.89}, "bottom": {"ionisation_energy": 6.83, "electron_affinity": 3.88}, "gap": 2.94}, "one-shot HSE06": {"top": {"ionisation_energy": 7.68, "electron_affinity": 3.56}, "bottom": {"ionisation_energy": 7.67, "electron_affinity": 3.55}, "gap": 4.12}}, "change_in_the_crystal's_ionisation_energy_from_the_bare_film_as_the_faces'_mean": {"r²SCAN+rVV10": -1.49, "one-shot HSE06": -1.49, "methods_agree_on_the_sign": "yes"}}, "r²SCAN+rVV10_structure": {"about": "Coordinations are Hoppe's effective ones, with their weighted bond lengths. An anion's charge is Bader's, with its hydrogens'. A face's anions are those down to 1.2 Å under its outer layer of cations.", "space_group_within_0.05_A": "P-1", "its_cut_leaves_two_like_faces": true, "the_crystal": {"coordination": 4.9, "bond_A": 1.931, "bader_charge_e": 1.96, "anions": ["8 O on 3 cations at 1.89 Å, -1.30 e", "4 O on 4 cations at 2.01 Å, -1.31 e"]}, "layers_of_cations_from_the_top": {"coordination": [5.6, 4.9, 4.9, 4.9, 4.9, 5.6], "bond_A": [1.965, 1.92, 1.932, 1.932, 1.921, 1.965], "bader_charge_e": [2.04, 1.96, 1.95, 1.95, 1.96, 2.04]}, "each_face's_anions_and_any_foreign_ones_inside": {"top": ["1 F on 1 cation at 1.90 Å, -0.77 e", "2 F on 2 cations at 1.96 Å, -0.76 e", "1 F on 3 cations at 2.07 Å, -0.79 e", "3 O on 3 cations at 1.90 Å, -1.29 e", "2 OH on 3 cations at 2.07 Å, -0.65 e", "1 OH2 on 1 cation at 2.10 Å, +0.07 e"], "bottom": ["1 F on 1 cation at 1.90 Å, -0.77 e", "2 F on 2 cations at 1.96 Å, -0.76 e", "1 F on 3 cations at 2.07 Å, -0.79 e", "3 O on 3 cations at 1.90 Å, -1.29 e", "2 OH on 3 cations at 2.07 Å, -0.65 e", "1 OH2 on 1 cation at 2.10 Å, +0.06 e"]}, "cell_A": [[6.084, 0.0, 0.0], [1.521, 7.371, 0.0], [0.0, 0.0, 31.7]], "fractional_positions": {"H": "0.3976 0.5450 0.7789; 0.1594 0.5338 0.7582; 0.9298 0.3283 0.7088; 0.4123 0.3169 0.7086; 0.4876 0.0919 0.2914; 0.9701 0.0805 0.2912; 0.7402 0.8751 0.2418; 0.5021 0.8639 0.2211", "O": "0.3227 0.5315 0.7526; 0.5912 0.6288 0.6876; 0.7596 0.9586 0.6810; 0.2608 0.9638 0.6799; 0.9307 0.3053 0.6786; 0.4202 0.3024 0.6782; 0.7045 0.1900 0.6178; 0.2048 0.1838 0.6154; 0.8718 0.5150 0.6138; 0.3732 0.5146 0.6136; 0.0361 0.8572 0.6090; 0.5372 0.8578 0.6082; 0.9764 0.0887 0.5389; 0.4819 0.0892 0.5388; 0.1434 0.4315 0.5333; 0.6438 0.4305 0.5329; 0.3114 0.7592 0.5317; 0.8118 0.7583 0.5316; 0.0885 0.6505 0.4684; 0.5890 0.6496 0.4683; 0.2565 0.9783 0.4671; 0.7569 0.9772 0.4667; 0.4184 0.3196 0.4612; 0.9239 0.3200 0.4611; 0.3627 0.5510 0.3918; 0.8639 0.5514 0.3910; 0.5268 0.8940 0.3864; 0.0282 0.8938 0.3862; 0.6952 0.2250 0.3846; 0.1955 0.2187 0.3821; 0.4797 0.1064 0.3218; 0.9692 0.1035 0.3213; 0.6389 0.4450 0.3201; 0.1400 0.4502 0.3190; 0.3085 0.7799 0.3124; 0.5769 0.8773 0.2474", "F": "0.5356 0.8365 0.7512; 0.9032 0.5434 0.7501; 0.0439 0.8420 0.7438; 0.0987 0.6297 0.6824; 0.8011 0.7790 0.3176; 0.8556 0.5669 0.2562; 0.9962 0.8656 0.2499; 0.3638 0.5724 0.2488", "Ga": "0.7995 0.7495 0.7155; 0.3235 0.7555 0.7132; 0.9856 0.0496 0.6508; 0.4908 0.0491 0.6499; 0.6418 0.4370 0.6476; 0.1465 0.4188 0.6423; 0.3148 0.7435 0.5904; 0.8157 0.7427 0.5903; 0.6998 0.2067 0.5588; 0.2007 0.2024 0.5564; 0.8719 0.5199 0.5009; 0.3709 0.5201 0.5009; 0.0284 0.8889 0.4991; 0.5295 0.8887 0.4991; 0.6995 0.2064 0.4436; 0.2004 0.2020 0.4412; 0.0842 0.6661 0.4097; 0.5852 0.6652 0.4095; 0.7534 0.9900 0.3577; 0.2583 0.9717 0.3524; 0.4087 0.3599 0.3502; 0.9140 0.3591 0.3492; 0.5761 0.6532 0.2867; 0.0999 0.6594 0.2845"}}, "run_times": ["a crystal's r²SCAN+rVV10 relaxation in VASP, with steps from PET-MAD (10 atoms): 616 s on 16 vCPUs (AMD EPYC).", "a search of the faces with the learned potential PET-MAD, 5 runs (30 to 76 atoms): 102 to 609 s each on 16 vCPUs (AMD EPYC).", "a film's r²SCAN+rVV10 relaxation in VASP, with steps from PET-MAD (30 atoms): 1,160 s on 16 vCPUs (Intel Xeon).", "a film's r²SCAN+rVV10 relaxation in VASP, with steps from PET-MAD, 5 runs (76 atoms): 884 to 1,858 s each on 32 vCPUs (AMD EPYC, Intel Xeon).", "relaxations with the learned potential PET-MAD (76 atoms): 24 s on 8 vCPUs (Intel Xeon).", "a film's single points in VASP, in r²SCAN+rVV10, r²SCAN, PBEsol and the LDA, with Bader's charges by critic2 (76 atoms): 1,719 s on 32 vCPUs (Intel Xeon).", "a film's one-shot HSE06 single point in VASP, after one in r²SCAN+rVV10 (76 atoms): 1,206 s on 32 vCPUs (AMD EPYC).", "a crystal's single points in VASP, in r²SCAN+rVV10, r²SCAN, PBEsol and the LDA, with Bader's charges by critic2, 2 runs (10 to 20 atoms): 281 to 570 s each on 16 vCPUs (AMD EPYC, Intel Xeon).", "a crystal's one-shot HSE06 single point in VASP, after one in r²SCAN+rVV10, 3 runs (10 to 20 atoms): 211 to 609 s each on 16 vCPUs (AMD EPYC, Intel Xeon).", "a film's single points in VASP, in r²SCAN+rVV10, r²SCAN, PBEsol and the LDA, with Bader's charges by critic2 (30 atoms): 724 s on 16 vCPUs (AMD EPYC).", "a film's one-shot HSE06 single point in VASP, after one in r²SCAN+rVV10 (30 atoms): 759 s on 16 vCPUs (AMD EPYC).", "a crystal's single points in VASP, in r²SCAN+rVV10, r²SCAN, PBEsol and the LDA, with Bader's charges by critic2 (10 atoms): 376 s on 8 vCPUs (Intel Xeon).", "a molecule's r²SCAN+rVV10 relaxation in VASP, and its single points in the other functionals (2 atoms): 496 s on 16 vCPUs (AMD EPYC)."]}